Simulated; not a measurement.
{"formula": "C2HCl5", "space_group": "P2_1/c", "property": "relaxed structure and formation energy", "method": {"name": "r²SCAN+rVV10", "program": "dft", "known_error": "On molecular and organic crystals with hydrogen in our tests, none with a Hubbard U, it put 14 formation energies 0.1 eV per atom below their measured enthalpies, and made volumes 5% too small, on average. Its competing phases and elements may have used any of our builds. Put on one zero, their energies agreed within 0.13 meV per atom in nine of ten, but about one magnetic run in fifty ended in another state."}, "notes": ["A learned potential took the relaxation's first steps, and DFT finished it. No distortion of lower symmetry was looked for, except any that an order of spins or orbitals brings, so the crystal may be unstable against one.", "The hull is built from a list of measured and predicted phases of these elements, in the same method. Most of those were relaxed by a learned potential and then loosely by DFT, which in a few left the potential's cell as it was.", "The cohesive energy is relative to free atoms, and not to free molecules.", "An organic compound can lie far above the hull and still keep, since its bonds change only over high barriers.", "The groups are judged by their atoms' distances, and leave out bonds to metals.", "A label such as C1 counts that element's sites, in the structure's order.", "The formation energy is relative to graphite, H₂ molecules and Cl₂ molecules.", "In a crystal of molecules, the gap in r²SCAN+rVV10 was typically 35 to 45% narrower than by G₀W₀ in our tests."], "values": {"formation_energy_eV_per_atom": -0.317, "energy_above_hull_meV_per_atom": 42, "cohesive_energy_eV_per_atom": 3.36, "band_gap_eV": 4.98, "gap_is_direct": true, "least_direct_gap_eV": 4.98, "density_g_per_cm3": 2.09, "volume_Å3_per_atom": 20.05, "magnetic_order": "none", "covalent_groups_of_non_metals_per_formula_unit": {"C2HCl5": 1}, "dimensions_of_bonding": 0, "is_polar": false, "nearest_neighbours_Å": {"C–H": 1.09, "C–C": 1.55, "C–Cl": 1.77}, "neighbours": {"C1": "1 H at 1.09 Å, 1 C at 1.55 Å and 2 Cl at 1.77 Å", "C2": "1 C at 1.55 Å and 3 Cl (1 at 1.77 and 2 at 1.78 Å)", "H": "1 C at 1.09 Å", "Cl1, Cl2, Cl3, Cl4 and Cl5": "1 C at 1.77 to 1.78 Å"}, "lowest_mixture_of_other_formulas": [{"formula": "C2Cl6", "space_group": "Pnma", "share_of_atoms": 0.667, "formation_energy_eV_per_atom": -0.301, "structure_is_from": "the Materials Project"}, {"formula": "HCl", "space_group": "Cmc2_1", "share_of_atoms": 0.25, "formation_energy_eV_per_atom": -0.632, "structure_is_from": "the Materials Project"}, {"formula": "C", "share_of_atoms": 0.083}], "energy_above_that_mixture_meV_per_atom": 42}, "structure": {"cell": {"a": 6.425, "b": 11.295, "c": 9.338, "beta": 108.82}, "sites": [["C", "4e", 0.1252, 0.1548, 0.2667], ["C", "4e", 0.3354, 0.165, 0.2209], ["H", "4e", 0.1478, 0.2076, 0.3683], ["Cl", "4e", 0.0771, 0.0065, 0.3085], ["Cl", "4e", 0.1055, 0.7114, 0.3779], ["Cl", "4e", 0.3087, 0.0856, 0.0528], ["Cl", "4e", 0.3838, 0.1824, 0.6961], ["Cl", "4e", 0.4392, 0.6084, 0.1291]], "relaxed_in": "r²SCAN+rVV10", "before_relaxation": {"source": "a measured one from the Crystallography Open Database", "space_group": "P2_1/c", "cell": {"a": 6.474, "b": 11.367, "c": 9.407, "beta": 108.82}, "sites": [["C", "4e", 0.1264, 0.1548, 0.2664], ["C", "4e", 0.3351, 0.164, 0.2224], ["H", "4e", 0.1464, 0.202, 0.357], ["Cl", "4e", 0.0761, 0.0079, 0.3063], ["Cl", "4e", 0.1007, 0.7105, 0.3778], ["Cl", "4e", 0.3114, 0.0856, 0.0566], ["Cl", "4e", 0.3848, 0.1853, 0.6974], ["Cl", "4e", 0.4429, 0.6082, 0.1291]]}}, "measured": ["Measured at 85 K: a = 6.474 Å, b = 11.367 Å, c = 9.407 Å and β = 108.82° (Bujak et al., CrystEngComm, 2016; COD 7225380). The relaxed volume is 2.1% smaller. In the measured cell, the relaxed fractional coordinates put every atom but H within 0.04 Å of its measured place, and every H within 0.13 Å. A measured place of H is often rough, above all where it was found with X-rays, which hardly see H and put it too near the atom that it is bonded to."], "notes_on_the_results": {"notes": ["The strongest bonds, judged by their lengths, form separate C₂HCl₅ groups, and the shortest contact between those is H–Cl at 2.89 Å. Between atoms other than H it is Cl–Cl at 3.32 Å.", "No other structure of this formula was found to lie lower.", "No moments survive from a start with parallel spins.", "The band gap is direct, at Γ."]}, "run_times": {"relaxation_and_ground_state": ["The learned potential PET-MAD, first guess at the structure, which DFT may not use (32 atoms): 19 s on 4 vCPUs (AMD EPYC).", "r²SCAN+rVV10 single point (32 atoms, 12 k-points, spin-polarised): 99 s on 4 vCPUs (AMD EPYC 7571).", "r²SCAN+rVV10 relaxation, 2 runs (32 atoms): 11 s (60 k-points, 2 steps) and 33 s (12 k-points, 8 steps) on 16 vCPUs.", "r²SCAN+rVV10 single point with band energies (32 atoms, 20 k-points, bands at 68 k-points): 3 s on one H100 GPU.", "r²SCAN+rVV10 single point with band energies (32 atoms, 20 k-points, bands at 5 k-points): 7 s on 16 vCPUs (Intel Xeon).", "Together these used 21 vCPU-minutes and 3 s of an H100."]}}